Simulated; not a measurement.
{"series": "NiSi(010) | 4 atomic planes of Ta(110) | another conductor", "what_changes": "that conductor, and with it the match of the lattices", "about": "These values are gathered from the members' own records, and the series may have further members that aren't given here. A pair of members is compared in the methods that have both. The methods disagree on it if two put it in opposite orders, each by more than any stated margin, and it's otherwise too close to tell if one is within that margin. Signs are counted likewise. A percentage is null where the mean size is within the margin. Agreement between methods doesn't show that they're right.", "quantities": [{"quantity": "the specific resistance at 300 K, in fΩ m²", "methods_and_checks": ["Landauer transmission at zero bias between perfect leads, by plane-wave DFT, with every method on one structure. The value is 1/G − (1/G₁ + 1/G₂)/2, where G₁ and G₂ are the ballistic conductances of the two leads alone. This method missed its lab check. On sharp joins of 27 pairs of elemental metals, the main method differed from the resistances measured in cold, mostly sputtered multilayers by a factor of 1.8 on average, with 16 too high, and several off by over threefold. A magnet counted by a quarter of the sum of its two spins' resistances. Without the 4 pairs that mix most in those samples the mean factor was 1.6. Where two pairs' measurements differ by over 75%, it ordered them rightly 83% of the time. Through a layer of h-BN it was many orders of magnitude under the one measurement, whose transferred sheet may not have been in clean contact. We found no usable measurement for a conducting liner, a residue or a compound's join."], "members": [{"member": "NiSi(010)", "note": "3:11:3 cells of NiSi:Ta:NiSi, with their closest rows 7° apart and strains of up to 1.1%. Other forms, in r²SCAN: 3.55 (0.03 J/m² higher).", "r²SCAN": 3.31, "PBEsol": 3.15, "LAK": 3.31}, {"member": "W(110)", "note": "3:11:12 cells of NiSi:Ta:W, with their closest rows 7° and 29° apart and strains of up to 0.9%. Other forms, in r²SCAN: 3.26 (0.01 J/m² higher).", "r²SCAN": 3.39, "PBEsol": 3.16, "LAK": 3.66, "PBEsol+SOC": 3.37}], "agreement": {"margin": 0.02, "all methods": {"on_each_member's_sign": {"agree": 2, "disagree": 0}, "on_each_pair's_order": {"agree": 0, "disagree": 0, "too_close_to_tell": 1}}, "PBEsol against r²SCAN": {"on_each_member's_sign": {"agree": 2, "disagree": 0}, "on_each_pair's_order": {"agree": 0, "disagree": 0, "too_close_to_tell": 1}, "mean_difference": -0.195, "mean_absolute_difference_as_percent_of_the_mean_size": 5.8, "mean_absolute_difference_in_changes_between_members_as_percent_of_their_mean_size": 87.5}, "LAK against r²SCAN": {"on_each_member's_sign": {"agree": 2, "disagree": 0}, "on_each_pair's_order": {"agree": 1, "disagree": 0}, "mean_difference": 0.135, "mean_absolute_difference_as_percent_of_the_mean_size": 4.0, "mean_absolute_difference_in_changes_between_members_as_percent_of_their_mean_size": 337.5}}}, {"quantity": "the work of adhesion (the least, where several interfaces were parted), in J/m²", "methods_and_checks": ["Plane-wave DFT, at 0 K, with the other methods as single points. Works of adhesion missed our lab check, on 12 similar pairs, nearly all with Cu. Clean cells at 0 K differed from the measurements, most of which were made hot, by 99% of their size on average (10 too high)."], "members": [{"member": "NiSi(010)", "note": "3:11:3 cells of NiSi:Ta:NiSi, with their closest rows 7° apart and strains of up to 1.1%.", "r²SCAN": 4.23, "PBEsol": 4.36, "RPBE": 3.56}, {"member": "W(110)", "note": "3:11:12 cells of NiSi:Ta:W, with their closest rows 7° and 29° apart and strains of up to 0.9%.", "r²SCAN": 4.19, "PBEsol": 4.31, "RPBE": 3.52}], "agreement": {"margin": 0.05, "all methods": {"on_each_member's_sign": {"agree": 2, "disagree": 0}, "on_each_pair's_order": {"agree": 0, "disagree": 0, "too_close_to_tell": 1}}, "PBEsol against r²SCAN": {"on_each_member's_sign": {"agree": 2, "disagree": 0}, "on_each_pair's_order": {"agree": 0, "disagree": 0, "too_close_to_tell": 1}, "mean_difference": 0.125, "mean_absolute_difference_as_percent_of_the_mean_size": 3.0, "mean_absolute_difference_in_changes_between_members_as_percent_of_their_mean_size": null}, "RPBE against r²SCAN": {"on_each_member's_sign": {"agree": 2, "disagree": 0}, "on_each_pair's_order": {"agree": 0, "disagree": 0, "too_close_to_tell": 1}, "mean_difference": -0.67, "mean_absolute_difference_as_percent_of_the_mean_size": 15.9, "mean_absolute_difference_in_changes_between_members_as_percent_of_their_mean_size": null}}}]}